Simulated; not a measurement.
{"formula": "K2Sn2O3", "space_group": "I2_13", "property": "band gap under pressure", "method": {"name": "r²SCAN, from cells of slightly less and more volume with the shape and atoms relaxed, at 0 K", "program": "dft", "known_error": "In our tests of r²SCAN on nine mostly stiff crystals without moments, the gap's dE/d ln V was on average 1.0 eV from the measured one and its dE/dP 7 meV per GPa, though a soft crystal's error per GPa can be many times that."}, "notes": ["The slopes leave out spin–orbit coupling, which can change them.", "The remaining notes are on the crystal's structure and ground state.", "The gap in r²SCAN is typically 20 to 30% too narrow, by our tests."], "structure": {"cell": {"a": 8.362}, "sites": [["K", "8a", 0.0093, 0.0093, 0.0093], ["Sn", "8a", 0.2449, 0.2449, 0.2449], ["O", "12b", 0.2668, 0, 0.25]], "relaxed_in": "r²SCAN", "starting_structure": "a calculated one from the Materials Project"}, "values": {"gap_slope_with_pressure_meV_per_GPa": -117, "gap_slope_with_log_volume_eV": 3.11, "least_direct_gap_slope_with_log_volume_eV": 3.07, "hydrostatic_bulk_modulus_GPa": 26.5}, "ground_state": {"method": "r²SCAN", "program": "dft", "energy_above_hull_meV_per_atom": 0, "band_gap_eV": 1.5, "band_gap_with_spin_orbit_eV": 1.41, "magnetic_order": "none"}, "notes_on_the_results": {"notes": ["With 2% less and more volume (steps of 0.02 in ln V), and the shape and atoms relaxed, the pressure changes by +0.56 and −0.50 GPa, which is a bulk modulus of 26.5 GPa.", "The r²SCAN gap changes by −63 meV when squeezed and by +61 meV when stretched, so dE/d ln V is 3.11 eV and dE/dP is −117.3 meV per GPa.", "The least direct gap changes by −62 meV when squeezed and by +60 meV when stretched, so its dE/d ln V is 3.07 eV and its dE/dP is −115.6 meV per GPa."]}, "run_times": {"this_property": ["r²SCAN relaxation in a fixed cell, 3 runs (14 atoms, 5×5×5 k-mesh): from 9 s (3 steps) to 15 s (5 steps) on 16 vCPUs (AMD EPYC), summing to 39 s.", "r²SCAN single point with band energies, 3 runs (14 atoms, 32 k-points, bands at 10 k-points): 12 to 13 s each on 4 vCPUs (AMD EPYC), summing to 37 s.", "Together these used 13 vCPU-minutes."]}}